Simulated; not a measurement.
{"series": "on α-cristobalite SiO₂(101) with 4.9 single silanols per nm²: first a precursor of V binds at O–H and loses Cl as HCl; and in this step NH₃ replaces the grafted group's Cl with NH₂, releasing HCl", "what_changes": "the rest of the precursor", "about": "These values are gathered from the members' own records, and the series may have further members that aren't given here. A pair of members is compared in the methods that have both. The methods disagree on it if two put it in opposite orders, each by more than any stated margin, and it's otherwise too close to tell if one is within that margin. Signs are counted likewise. A percentage is null where the mean size is within the margin. Agreement between methods doesn't show that they're right.", "quantities": [{"quantity": "the barrier from the lowest earlier minimum on the surface to the saddle, in eV", "methods_and_checks": ["Plane-wave PAW DFT on slabs in the DFT code, with no zero-point terms. A learned potential proposed the structures, r²SCAN+rVV10 converged them, and any other method is a single point on those. This sort of step missed our check against measurements. Against 4 measured apparent activation energies, of silanes with silica's OH and of water with Al–CH₃, with zero-point terms added, r²SCAN+rVV10 was off by 0.27 eV on average (31% of their mean size), and too low in 2. On the same structures the error was 0.26 eV (30%) in HSE06-D3(BJ), 0.28 eV (33%) in rev-vdW-DF2, 0.48 eV (56%) in RPBE. Of 5 differences over 0.3 eV between those cases, r²SCAN+rVV10 had the right sign in 3, and was off by 0.45 eV (55%) on average. One reference was measured in supercritical CO₂, and one is our slope through two measured rates. No barrier of a metal precursor, or on a nitride, was checked. As a rough test of energies, one molecule's ligand exchanges in r²SCAN+rVV10 released this share of a whole cycle's measured heat, which includes the film's condensation: 72% for Al₂O₃. RPBE has no dispersion term, so can put a state that dispersion binds, as it does a large adsorbed molecule, far too high. The methods' agreement is therefore also counted without it. A value “on a cluster” is a hybrid's on the slab, corrected to the named method on a cluster that is cut from it, and so isn't independent of that hybrid's."], "members": [{"member": "VCl₄", "note": "Its own record lists a doubt.", "r²SCAN+rVV10": 1.69, "CCSD(T) on a cluster": 1.87, "HSE06-D3(BJ)": 1.77, "rev-vdW-DF2": 1.66, "RPBE": 1.8, "ωB97M-V on a cluster": 1.85}, {"member": "VOCl₃", "r²SCAN+rVV10": 1.17, "HSE06-D3(BJ)": 1.13, "rev-vdW-DF2": 1.1, "RPBE": 1.28, "ωB97M-V": 1.28}], "agreement": {"margin": 0.03, "all methods but CCSD(T) on a cluster and RPBE and ωB97M-V on a cluster": {"on_each_member's_sign": {"agree": 2, "disagree": 0}, "on_each_pair's_order": {"agree": 1, "disagree": 0}}, "all methods": {"on_each_member's_sign": {"agree": 2, "disagree": 0}, "on_each_pair's_order": {"agree": 1, "disagree": 0}}, "HSE06-D3(BJ) against r²SCAN+rVV10": {"on_each_member's_sign": {"agree": 2, "disagree": 0}, "on_each_pair's_order": {"agree": 1, "disagree": 0}, "mean_difference": 0.02, "mean_absolute_difference_as_percent_of_the_mean_size": 4.2, "mean_absolute_difference_in_changes_between_members_as_percent_of_their_mean_size": 23.1}, "rev-vdW-DF2 against r²SCAN+rVV10": {"on_each_member's_sign": {"agree": 2, "disagree": 0}, "on_each_pair's_order": {"agree": 1, "disagree": 0}, "mean_difference": -0.05, "mean_absolute_difference_as_percent_of_the_mean_size": 3.5, "mean_absolute_difference_in_changes_between_members_as_percent_of_their_mean_size": 7.7}, "RPBE against r²SCAN+rVV10": {"on_each_member's_sign": {"agree": 2, "disagree": 0}, "on_each_pair's_order": {"agree": 1, "disagree": 0}, "mean_difference": 0.11, "mean_absolute_difference_as_percent_of_the_mean_size": 7.7, "mean_absolute_difference_in_changes_between_members_as_percent_of_their_mean_size": 0.0}}}, {"quantity": "the largest rise on the whole way from the reactants to the products, any desorption included, in eV", "methods_and_checks": ["Plane-wave PAW DFT on slabs in the DFT code, with no zero-point terms. A learned potential proposed the structures, r²SCAN+rVV10 converged them, and any other method is a single point on those. This sort of step missed our check against measurements. Against 4 measured apparent activation energies, of silanes with silica's OH and of water with Al–CH₃, with zero-point terms added, r²SCAN+rVV10 was off by 0.27 eV on average (31% of their mean size), and too low in 2. On the same structures the error was 0.26 eV (30%) in HSE06-D3(BJ), 0.28 eV (33%) in rev-vdW-DF2, 0.48 eV (56%) in RPBE. Of 5 differences over 0.3 eV between those cases, r²SCAN+rVV10 had the right sign in 3, and was off by 0.45 eV (55%) on average. One reference was measured in supercritical CO₂, and one is our slope through two measured rates. No barrier of a metal precursor, or on a nitride, was checked. As a rough test of energies, one molecule's ligand exchanges in r²SCAN+rVV10 released this share of a whole cycle's measured heat, which includes the film's condensation: 72% for Al₂O₃. RPBE has no dispersion term, so can put a state that dispersion binds, as it does a large adsorbed molecule, far too high. The methods' agreement is therefore also counted without it. A value “on a cluster” is a hybrid's on the slab, corrected to the named method on a cluster that is cut from it, and so isn't independent of that hybrid's."], "members": [{"member": "VCl₄", "note": "Its own record lists a doubt.", "r²SCAN+rVV10": 1.93, "CCSD(T) on a cluster": 1.87, "HSE06-D3(BJ)": 1.86, "rev-vdW-DF2": 1.78, "RPBE": 1.8, "ωB97M-V on a cluster": 1.85}, {"member": "VOCl₃", "r²SCAN+rVV10": 1.51, "HSE06-D3(BJ)": 1.38, "rev-vdW-DF2": 1.36, "RPBE": 1.28, "ωB97M-V": 1.32}], "agreement": {"margin": 0.03, "all methods but CCSD(T) on a cluster and RPBE and ωB97M-V on a cluster": {"on_each_member's_sign": {"agree": 2, "disagree": 0}, "on_each_pair's_order": {"agree": 1, "disagree": 0}}, "all methods": {"on_each_member's_sign": {"agree": 2, "disagree": 0}, "on_each_pair's_order": {"agree": 1, "disagree": 0}}, "HSE06-D3(BJ) against r²SCAN+rVV10": {"on_each_member's_sign": {"agree": 2, "disagree": 0}, "on_each_pair's_order": {"agree": 1, "disagree": 0}, "mean_difference": -0.1, "mean_absolute_difference_as_percent_of_the_mean_size": 5.8, "mean_absolute_difference_in_changes_between_members_as_percent_of_their_mean_size": 14.3}, "rev-vdW-DF2 against r²SCAN+rVV10": {"on_each_member's_sign": {"agree": 2, "disagree": 0}, "on_each_pair's_order": {"agree": 1, "disagree": 0}, "mean_difference": -0.15, "mean_absolute_difference_as_percent_of_the_mean_size": 8.7, "mean_absolute_difference_in_changes_between_members_as_percent_of_their_mean_size": 0.0}, "RPBE against r²SCAN+rVV10": {"on_each_member's_sign": {"agree": 2, "disagree": 0}, "on_each_pair's_order": {"agree": 1, "disagree": 0}, "mean_difference": -0.18, "mean_absolute_difference_as_percent_of_the_mean_size": 10.5, "mean_absolute_difference_in_changes_between_members_as_percent_of_their_mean_size": 23.8}}}, {"quantity": "the saddle's energy from the gas, in eV", "methods_and_checks": ["Plane-wave PAW DFT on slabs in the DFT code, with no zero-point terms. A learned potential proposed the structures, r²SCAN+rVV10 converged them, and any other method is a single point on those. This sort of step missed our check against measurements. Against 4 measured apparent activation energies, of silanes with silica's OH and of water with Al–CH₃, with zero-point terms added, r²SCAN+rVV10 was off by 0.27 eV on average (31% of their mean size), and too low in 2. On the same structures the error was 0.26 eV (30%) in HSE06-D3(BJ), 0.28 eV (33%) in rev-vdW-DF2, 0.48 eV (56%) in RPBE. Of 5 differences over 0.3 eV between those cases, r²SCAN+rVV10 had the right sign in 3, and was off by 0.45 eV (55%) on average. One reference was measured in supercritical CO₂, and one is our slope through two measured rates. No barrier of a metal precursor, or on a nitride, was checked. As a rough test of energies, one molecule's ligand exchanges in r²SCAN+rVV10 released this share of a whole cycle's measured heat, which includes the film's condensation: 72% for Al₂O₃. RPBE has no dispersion term, so can put a state that dispersion binds, as it does a large adsorbed molecule, far too high. The methods' agreement is therefore also counted without it. A value “on a cluster” is a hybrid's on the slab, corrected to the named method on a cluster that is cut from it, and so isn't independent of that hybrid's."], "members": [{"member": "VCl₄", "note": "Its own record lists a doubt.", "r²SCAN+rVV10": 0.38, "CCSD(T) on a cluster": 0.54, "HSE06-D3(BJ)": 0.4, "rev-vdW-DF2": 0.4, "RPBE": 0.77, "ωB97M-V on a cluster": 0.53}, {"member": "VOCl₃", "r²SCAN+rVV10": 0.24, "HSE06-D3(BJ)": 0.25, "rev-vdW-DF2": 0.27, "RPBE": 0.96, "ωB97M-V": 0.42}], "agreement": {"margin": 0.03, "all methods but CCSD(T) on a cluster and RPBE and ωB97M-V on a cluster": {"on_each_member's_sign": {"agree": 2, "disagree": 0}, "on_each_pair's_order": {"agree": 1, "disagree": 0}}, "all methods": {"on_each_member's_sign": {"agree": 2, "disagree": 0}, "on_each_pair's_order": {"agree": 0, "disagree": 1}}, "HSE06-D3(BJ) against r²SCAN+rVV10": {"on_each_member's_sign": {"agree": 2, "disagree": 0}, "on_each_pair's_order": {"agree": 1, "disagree": 0}, "mean_difference": 0.015, "mean_absolute_difference_as_percent_of_the_mean_size": 4.8, "mean_absolute_difference_in_changes_between_members_as_percent_of_their_mean_size": 7.1}, "rev-vdW-DF2 against r²SCAN+rVV10": {"on_each_member's_sign": {"agree": 2, "disagree": 0}, "on_each_pair's_order": {"agree": 1, "disagree": 0}, "mean_difference": 0.025, "mean_absolute_difference_as_percent_of_the_mean_size": 8.1, "mean_absolute_difference_in_changes_between_members_as_percent_of_their_mean_size": 7.1}, "RPBE against r²SCAN+rVV10": {"on_each_member's_sign": {"agree": 2, "disagree": 0}, "on_each_pair's_order": {"agree": 0, "disagree": 1}, "mean_difference": 0.555, "mean_absolute_difference_as_percent_of_the_mean_size": 179.0, "mean_absolute_difference_in_changes_between_members_as_percent_of_their_mean_size": 235.7}}}, {"quantity": "the adsorption energy, in eV", "methods_and_checks": ["Plane-wave PAW DFT on slabs in the DFT code, with no zero-point terms. A learned potential proposed the structures, r²SCAN+rVV10 converged them, and any other method is a single point on those. This sort of step missed our check against measurements. Against 4 measured apparent activation energies, of silanes with silica's OH and of water with Al–CH₃, with zero-point terms added, r²SCAN+rVV10 was off by 0.27 eV on average (31% of their mean size), and too low in 2. On the same structures the error was 0.26 eV (30%) in HSE06-D3(BJ), 0.28 eV (33%) in rev-vdW-DF2, 0.48 eV (56%) in RPBE. Of 5 differences over 0.3 eV between those cases, r²SCAN+rVV10 had the right sign in 3, and was off by 0.45 eV (55%) on average. One reference was measured in supercritical CO₂, and one is our slope through two measured rates. No barrier of a metal precursor, or on a nitride, was checked. As a rough test of energies, one molecule's ligand exchanges in r²SCAN+rVV10 released this share of a whole cycle's measured heat, which includes the film's condensation: 72% for Al₂O₃. RPBE has no dispersion term, so can put a state that dispersion binds, as it does a large adsorbed molecule, far too high. The methods' agreement is therefore also counted without it. A value “on a cluster” is a hybrid's on the slab, corrected to the named method on a cluster that is cut from it, and so isn't independent of that hybrid's."], "members": [{"member": "VCl₄", "note": "Its own record lists a doubt. In its adsorbed state a bond of the surface's own has already changed.", "r²SCAN+rVV10": -1.31, "CCSD(T) on a cluster": -1.32, "HSE06-D3(BJ)": -1.37, "rev-vdW-DF2": -1.26, "RPBE": -1.03, "ωB97M-V on a cluster": -1.32}, {"member": "VOCl₃", "r²SCAN+rVV10": -0.93, "HSE06-D3(BJ)": -0.88, "rev-vdW-DF2": -0.83, "RPBE": -0.32, "ωB97M-V": -0.86}], "agreement": {"margin": 0.03, "all methods but CCSD(T) on a cluster and RPBE and ωB97M-V on a cluster": {"on_each_member's_sign": {"agree": 2, "disagree": 0}, "on_each_pair's_order": {"agree": 1, "disagree": 0}}, "all methods": {"on_each_member's_sign": {"agree": 2, "disagree": 0}, "on_each_pair's_order": {"agree": 1, "disagree": 0}}, "HSE06-D3(BJ) against r²SCAN+rVV10": {"on_each_member's_sign": {"agree": 2, "disagree": 0}, "on_each_pair's_order": {"agree": 1, "disagree": 0}, "mean_difference": -0.005, "mean_absolute_difference_as_percent_of_the_mean_size": 4.9, "mean_absolute_difference_in_changes_between_members_as_percent_of_their_mean_size": 28.9}, "rev-vdW-DF2 against r²SCAN+rVV10": {"on_each_member's_sign": {"agree": 2, "disagree": 0}, "on_each_pair's_order": {"agree": 1, "disagree": 0}, "mean_difference": 0.075, "mean_absolute_difference_as_percent_of_the_mean_size": 6.7, "mean_absolute_difference_in_changes_between_members_as_percent_of_their_mean_size": 13.2}, "RPBE against r²SCAN+rVV10": {"on_each_member's_sign": {"agree": 2, "disagree": 0}, "on_each_pair's_order": {"agree": 1, "disagree": 0}, "mean_difference": 0.445, "mean_absolute_difference_as_percent_of_the_mean_size": 39.7, "mean_absolute_difference_in_changes_between_members_as_percent_of_their_mean_size": 86.8}}}, {"quantity": "the reaction energy, in eV", "methods_and_checks": ["Plane-wave PAW DFT on slabs in the DFT code, with no zero-point terms. A learned potential proposed the structures, r²SCAN+rVV10 converged them, and any other method is a single point on those. This sort of step missed our check against measurements. Against 4 measured apparent activation energies, of silanes with silica's OH and of water with Al–CH₃, with zero-point terms added, r²SCAN+rVV10 was off by 0.27 eV on average (31% of their mean size), and too low in 2. On the same structures the error was 0.26 eV (30%) in HSE06-D3(BJ), 0.28 eV (33%) in rev-vdW-DF2, 0.48 eV (56%) in RPBE. Of 5 differences over 0.3 eV between those cases, r²SCAN+rVV10 had the right sign in 3, and was off by 0.45 eV (55%) on average. One reference was measured in supercritical CO₂, and one is our slope through two measured rates. No barrier of a metal precursor, or on a nitride, was checked. As a rough test of energies, one molecule's ligand exchanges in r²SCAN+rVV10 released this share of a whole cycle's measured heat, which includes the film's condensation: 72% for Al₂O₃. RPBE has no dispersion term, so can put a state that dispersion binds, as it does a large adsorbed molecule, far too high. The methods' agreement is therefore also counted without it. A value “on a cluster” is a hybrid's on the slab, corrected to the named method on a cluster that is cut from it, and so isn't independent of that hybrid's."], "members": [{"member": "VCl₄", "note": "Its own record lists a doubt.", "r²SCAN+rVV10": 0.37, "HSE06-D3(BJ)": 0.28, "rev-vdW-DF2": 0.29, "RPBE": 0.08}, {"member": "VOCl₃", "r²SCAN+rVV10": 0.37, "HSE06-D3(BJ)": 0.35, "rev-vdW-DF2": 0.37, "RPBE": 0.57, "ωB97M-V": 0.31}], "agreement": {"margin": 0.03, "all methods but RPBE": {"on_each_member's_sign": {"agree": 2, "disagree": 0}, "on_each_pair's_order": {"agree": 0, "disagree": 0, "too_close_to_tell": 1}}, "all methods": {"on_each_member's_sign": {"agree": 2, "disagree": 0}, "on_each_pair's_order": {"agree": 0, "disagree": 0, "too_close_to_tell": 1}}, "HSE06-D3(BJ) against r²SCAN+rVV10": {"on_each_member's_sign": {"agree": 2, "disagree": 0}, "on_each_pair's_order": {"agree": 0, "disagree": 0, "too_close_to_tell": 1}, "mean_difference": -0.055, "mean_absolute_difference_as_percent_of_the_mean_size": 14.9, "mean_absolute_difference_in_changes_between_members_as_percent_of_their_mean_size": null}, "rev-vdW-DF2 against r²SCAN+rVV10": {"on_each_member's_sign": {"agree": 2, "disagree": 0}, "on_each_pair's_order": {"agree": 0, "disagree": 0, "too_close_to_tell": 1}, "mean_difference": -0.04, "mean_absolute_difference_as_percent_of_the_mean_size": 10.8, "mean_absolute_difference_in_changes_between_members_as_percent_of_their_mean_size": null}, "RPBE against r²SCAN+rVV10": {"on_each_member's_sign": {"agree": 2, "disagree": 0}, "on_each_pair's_order": {"agree": 0, "disagree": 0, "too_close_to_tell": 1}, "mean_difference": -0.045, "mean_absolute_difference_as_percent_of_the_mean_size": 66.2, "mean_absolute_difference_in_changes_between_members_as_percent_of_their_mean_size": null}}}]}